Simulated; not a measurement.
{"formula": "Y2Rh2Ir3B4", "space_group": "Fmmm", "property": "relaxed structure and formation energy", "method": {"name": "r²SCAN", "program": "dft", "known_error": "On alloys and other crystals with few anions or none in our tests, it missed measured formation enthalpies by 0.05 eV per atom and volumes by 1.5% on average. Its competing phases and elements may have used any of our builds. Put on one zero, their energies agreed within 0.13 meV per atom in nine of ten, but about one magnetic run in fifty ended in another state."}, "notes": ["A learned potential took the relaxation's first steps, and DFT finished it. No distortion of lower symmetry was looked for, except any that an order of spins or orbitals brings, so the crystal may be unstable against one.", "The values with spin–orbit coupling rest on a further run, with no atom moved. All the others leave it out.", "The hull is built from a list of measured and predicted phases of these elements, in the same method. Most of those were relaxed by a learned potential and then loosely by DFT, which in a few left the potential's cell as it was.", "In our tests the cohesive energies of 22 transition metals missed by 0.4 eV per atom on average, and a compound carries its elements' errors in proportion.", "The states at the Fermi level are averaged over about 0.1 eV.", "A label such as Ir1 counts that element's sites, in the structure's order.", "The formation energy is relative to hcp Y (ferromagnetic in r²SCAN, unlike the real metal; the moments lower that metal by about 40 meV per Y atom), fcc Rh, fcc Ir and α-rhombohedral B.", "Our list of phases has no other structure of this formula, so none was compared."], "values": {"formation_energy_eV_per_atom": -0.846, "energy_above_hull_meV_per_atom": 0, "cohesive_energy_eV_per_atom": 6.78, "band_gap_eV": 0.0, "states_at_fermi_level_per_eV_per_atom": 0.32, "unenhanced_sommerfeld_coefficient_mJ_per_K2_per_mol_of_atoms": 0.75, "density_g_per_cm3": 11.08, "volume_Å3_per_atom": 13.67, "magnetic_order": "none", "formation_energy_with_spin_orbit_eV_per_atom": -0.839, "band_gap_with_spin_orbit_eV": 0.0, "states_at_fermi_level_with_spin_orbit_per_eV_per_atom": 0.31, "dimensions_of_bonding": 3, "is_polar": false, "nearest_neighbours_Å": {"Ir–B": 2.11, "Rh–B": 2.24, "Y–B": 2.96}, "neighbours": {"Y": "8 B (2 at 2.96, 4 at 3.11 and 2 at 3.37 Å), 6 Ir (4 at 3.05 and 2 at 3.15 Å), 3 Y (1 at 3.20 and 2 at 3.68 Å) and 4 Rh at 3.21 Å", "Rh": "4 B at 2.24 Å, 2 Rh at 2.72 Å, 4 Ir (2 at 2.79 and 2 at 2.84 Å) and 4 Y at 3.21 Å", "Ir1": "4 B at 2.14 Å, 4 Rh at 2.79 Å and 4 Y at 3.15 Å", "Ir2": "4 B at 2.11 Å, 2 Ir at 2.72 Å, 2 Rh at 2.84 Å and 4 Y at 3.05 Å [IrB₄ tetrahedron, angles 100 to 127°]", "B": "3 Ir (2 at 2.11 and 1 at 2.14 Å), 2 Rh at 2.24 Å and 3 Y (1 at 2.96 and 2 at 3.11 Å)"}, "lowest_mixture_of_other_formulas": [{"formula": "Y2Ir5B4", "space_group": "Fmmm", "share_of_atoms": 0.5, "formation_energy_eV_per_atom": -0.825, "structure_is_from": "OQMD"}, {"formula": "Y2Rh4IrB4", "space_group": "Fmmm", "share_of_atoms": 0.5, "formation_energy_eV_per_atom": -0.809, "structure_is_from": "OQMD"}], "energy_above_that_mixture_meV_per_atom": -29}, "structure": {"cell": {"a": 5.437, "b": 9.741, "c": 11.353}, "sites": [["Y", "8i", 0, 0, 0.3592], ["Rh", "8e", 0.25, 0.25, 0], ["Ir", "4a", 0, 0, 0], ["Ir", "8f", 0.25, 0.25, 0.25], ["B", "16m", 0, 0.1541, 0.1341]], "relaxed_in": "r²SCAN", "before_relaxation": {"source": "a calculated one from the Open Quantum Materials Database", "space_group": "Fmmm", "cell": {"a": 5.467, "b": 9.798, "c": 11.395}, "sites": [["Y", "8i", 0, 0, 0.3584], ["Rh", "8e", 0.25, 0.25, 0], ["Ir", "4a", 0, 0, 0], ["Ir", "8f", 0.25, 0.25, 0.25], ["B", "16m", 0, 0.1531, 0.1345]]}}, "notes_on_the_results": {"notes": ["The relaxed crystal is itself among the listed phases, one from OQMD.", "No lower state came from starting with parallel or opposed spins."]}, "run_times": {"relaxation_and_ground_state": ["The learned potential PET-MAD, first guess at the structure, which DFT may not use (11 atoms): 15 s on 4 vCPUs (AMD EPYC).", "r²SCAN single point, 6 runs (11 atoms): from 9 s (240 k-points, light settings) to 24 s (240 k-points, spin-polarised, light settings) on 4 vCPUs (AMD EPYC), summing to 1.7 min.", "r²SCAN single point, 5 runs: from 9 s (11 atoms, 9×9×9 k-mesh) to 16 s (22 atoms, 120 k-points, spin-polarised, light settings) on 16 vCPUs (AMD EPYC), summing to 65 s.", "r²SCAN relaxation (11 atoms, 256 k-points, 6 steps): 13 s on 16 vCPUs (AMD EPYC).", "r²SCAN single point with band energies (11 atoms, 7×7×7 k-mesh, bands at 258 k-points): 8 s on 16 vCPUs (AMD EPYC).", "r²SCAN single point with density of states (11 atoms, 162 k-points, 1,296-point k-mesh for the density of states): 14 s on 16 vCPUs (AMD EPYC).", "r²SCAN+SOC single point with density of states (11 atoms, 162 k-points, 1,296-point k-mesh for the density of states): 34 s on 16 vCPUs (AMD EPYC).", "Together these used 43 vCPU-minutes."]}}